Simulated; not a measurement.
{"formula": "Y2Ni3PdAs4", "space_group": "P-4m2", "property": "Bader charges", "method": {"name": "r²SCAN, with Bader's analysis of the density", "program": "our DFT code", "known_error": "In our tests on over 100 crystals, our DFT code's and VASP's mean charges of an element differed by 0.01 e in the median, and by about 0.3 e at most, in perchlorates, where our DFT code's match a calculation with all the electrons."}, "notes": ["Sites are numbered by element in the order of the structure's list, and are given only where an element's atoms differ by 0.05 e or more.", "A Bader charge is not an oxidation state: in a salt it's usually smaller, and in an alloy it also counts how the atoms share the space.", "Our own script averages the atoms' charges, and gives any maximum of the density on a bond between two like atoms of a non-metal or metalloid to those atoms.", "Electrons between the atoms, as in an electride, count as an atom's unless the density has a maximum there."], "structure": {"cell": {"a": 4.202, "c": 9.382}, "sites": [["Y", "2g", 0, 0.5, 0.2544], ["Ni", "1a", 0, 0, 0], ["Ni", "2g", 0, 0.5, 0.6141], ["Pd", "1b", 0.5, 0.5, 0], ["As", "1c", 0.5, 0.5, 0.5], ["As", "1d", 0, 0, 0.5], ["As", "2g", 0, 0.5, 0.8596]], "relaxed_in": "r²SCAN", "starting_structure": "a calculated one from the Alexandria database"}, "values": {"mean_charges_e": {"Y": 1.78, "Ni": -0.19, "Pd": -0.51, "As": -0.62}, "charges_of_unlike_sites_e": {"Ni1": -0.1, "Ni2": -0.23, "As1": -0.54, "As2": -0.55, "As3": -0.7}, "mean_basin_volumes_Å3": {"Y": 15.3, "Ni": 13.3, "Pd": 18.1, "As": 19.3}}, "ground_state": {"method": "r²SCAN", "program": "our DFT code", "energy_above_hull_meV_per_atom": 58, "magnetic_order": "none"}, "run_times": {"this_property": ["Our DFT code, r²SCAN single point with Bader charges (10 atoms, 576 k-points): 47 s on 4 vCPUs (AMD EPYC)."]}}